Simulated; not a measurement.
{"material": "amorphous Y₀.₉Al₀.₁O₁.₂₉N₀.₁₄ on 4H-SiC", "family": "amorphous insulators on GaN and silicon carbide", "design": {"channel": "4H-SiC", "host": "Y", "guest": "Al", "share": 0.1, "nitrogen": 0.1}, "what": "band alignment of amorphous Y₀.₉Al₀.₁O₁.₂₉N₀.₁₄ on 4H-SiC(0001)", "method": "The line-up is the mean of 10 stacks in r²SCAN, and the insulator's edges are the median of 6 vibrating cells in dielectric-dependent PBE0. All were quenched with the learned potential PET-MAD. The channel's edges are HSE06's, with spin–orbit coupling. The code is our DFT code, but for the channel's lattice and spin–orbit shift and the permittivity, which are VASP's. The interfaces are abrupt, with no interlayer. A stack has a gap if r²SCAN gives it over 0.3 eV at its one k-point. The others are averaged in, and the barriers are unsound if they are the majority. The optical permittivity is from r²SCAN in VASP.", "check_against_measurements": {"summary": "Barriers for holes were compared with 18 photoemission values from three groups, mostly of simple oxides on GaN. A change of insulator within one group's values was 0.63 eV off, against 1.03 eV for predicting no change, but among the metal oxides alone it was hardly better than predicting no change. Barriers for electrons failed the same check (1.6 eV off, no better than no change), and oxynitrides, the interface's own dipole and the other properties are unchecked.", "properties": {"barrier for holes": {"bar": "missed, with an error in a change of 0.63 eV, where 0.5 was allowed and predicting no change gives 1.03", "least_change_taken_as_resolved": "0.65 eV"}}, "failed": {"barrier for electrons": "an error in a change of 1.63 eV, against a bar of 0.50 and 1.60 for predicting no change"}}, "known_limit": "Against 12 measured cases on GaN and SiC, ten of this method's conduction edges were within about 0.8 eV, as often high as low. MgO's was about 3 eV too low, and that of an oxide of Al and Ti 1.5 eV too high. So a change in the barrier for electrons between insulators was no better than predicting none.", "caveats": ["By our own rule, a cell is partly crystallised if its cations' strongest Bragg peak is over half a perfect crystal's. Glassy ones have 0.15 to 0.4 of it, and some lie between.", "The hybrid's gaps of these glasses can miss those of real films by about 2 eV either way. Silica's is 9.9 eV against a measured 8.9 (Afanas'ev and Stesmans, 2000), and MgO's barriers on GaN are 2.3 eV for holes and 0.1 for electrons, against a measured 1.2 and 2.8 (Supardan and colleagues, 2019)."], "percent_of_stacks_with_a_gap": 100.0, "channel_gap_ev": 3.137, "values": {"electron_barrier_ev": -0.128, "hole_barrier_ev": 1.364, "insulator_gap_ev": 4.373, "density_g_cm3": 4.783, "optical_permittivity": 3.932}, "standard_errors_of_sampling": {"electron_barrier_ev": 0.142, "hole_barrier_ev": 0.126, "insulator_gap_ev": 0.065, "density_g_cm3": 0.024, "optical_permittivity": 0.018}, "partly_crystallised_but_counted_with_the_rest": {"stacks": "1 of 10", "cells_of_the_glass": "1 of 6"}, "definitions": "The barrier for holes is the channel's valence edge less the insulator's, and that for electrons is the insulator's conduction edge less the channel's. By our own rule, the glass's valence edge passes over one filled level for every 20 anions, which in oxides usually puts it 0.2 to 0.7 eV under the highest, and with nitrogen can put it further. Its conduction edge passes over up to as many empty levels that are spread over fewer than ten atoms.", "run_times": ["r²SCAN and HSE06 on the channel's crystal in our DFT code (8 atoms): 8 s on 16 vCPUs (Intel Xeon).", "melt, quench and vibrations of the glass with PET-MAD, 6 runs (102 atoms): 2,428 to 3,088 s each on 4 vCPUs (AMD EPYC).", "r²SCAN relaxation of the glass in our DFT code, 6 runs (102 atoms): 143 to 915 s each on 16 vCPUs (AMD EPYC, Intel Xeon).", "levels of the glass in our DFT code, once with HSE06 and twice with dielectric-dependent PBE0, 6 runs (102 atoms): 200 to 409 s each on 16 vCPUs (AMD EPYC, Intel Xeon).", "melt and quench of the insulator on the channel with PET-MAD, 10 runs (274 atoms): 835 to 1,970 s each on 16 vCPUs (AMD EPYC, Intel Xeon).", "r²SCAN relaxation of the stack in our DFT code, 10 runs (370 atoms): 200 to 392 s each on 16 vCPUs (AMD EPYC, Intel Xeon)."]}